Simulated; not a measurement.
{"formula": "Rb3Na2I3Cl2", "space_group": "I4/mmm", "property": "effective masses", "method": {"name": "r²SCAN+rVV10 without spin–orbit coupling or phonons, as the bare bands' conductivity masses, averaged over each edge's carriers at 300 K", "program": "The DFT code and BoltzTraP2 26.3.1", "known_error": "In our tests against HSE06 with spin–orbit coupling, r²SCAN's mean masses were 8% off for the electrons of 12 semiconductors and 13% off for the holes of nine, which were mostly too light."}, "notes": ["A carrier's mass is the harmonic mean over directions.", "The distance to the next band is the least at one k-point, among the states within 0.1 eV of the edge.", "Spin–orbit coupling on its heavy atoms can change the masses markedly.", "Spin–orbit coupling splits a degenerate valence top, and can make the holes' density-of-states mass lighter.", "Coordinates of k are in the reciprocal axes of the conventional cell.", "The remaining notes are on the crystal's structure and ground state.", "The gap of a halide in r²SCAN+rVV10 is typically 25 to 35% too narrow, by our tests.", "With spin–orbit coupling a gap in r²SCAN+rVV10 is usually too narrow, so it needn't be nearer the real one than the gap without."], "structure": {"cell": {"a": 5.165, "c": 29.855}, "sites": [["Rb", "2a", 0, 0, 0], ["Rb", "4e", 0, 0, 0.3806], ["Na", "4d", 0, 0.5, 0.25], ["I", "2b", 0, 0, 0.5], ["I", "4e", 0, 0, 0.1272], ["Cl", "4e", 0, 0, 0.2742]], "relaxed_in": "r²SCAN+rVV10", "starting_structure": "a calculated one from the Alexandria database"}, "values": {"electron_mass_mₑ": 0.37, "electron_masses_by_direction_mₑ": {"in the ab plane": 0.38, "along c": 0.37}, "electron_density_of_states_mass_mₑ": 0.37, "effective_density_of_conduction_states_at_300_K_per_cm3": 5.6e+18, "conduction_bottom_at": "Γ", "distance_to_the_next_conduction_band_eV": 0.69, "hole_mass_mₑ": 2.8, "hole_masses_by_direction_mₑ": {"in the ab plane": 1.9, "along c": 45}, "hole_density_of_states_mass_mₑ": 5.6, "effective_density_of_valence_states_at_300_K_per_cm3": 3.3e+20, "valence_top_at": "zone-boundary point k = (0, 0, 1)", "distance_to_the_next_valence_band_eV": 0.0}, "ground_state": {"method": "r²SCAN+rVV10", "program": "dft", "energy_above_hull_meV_per_atom": 63, "magnetic_order": "none"}, "notes_on_the_results": {"notes": ["The valence band comes within 0.02 eV of its top at Γ too.", "Two bands meet at the valence top, to within 5 meV."]}, "run_times": {"this_property": ["r²SCAN+rVV10 single point with band energies (10 atoms, 25 k-points, bands at 21 k-points): 20 s on 4 vCPUs (Intel Xeon).", "r²SCAN+rVV10 single point with band energies, 5 runs (10 atoms, 25 k-points): from 8 s (bands at 42 k-points) to 22 s (bands at 320 k-points) on 16 vCPUs (Intel Xeon), summing to 78 s.", "BoltzTraP2, band interpolation and Boltzmann transport (10 atoms, 10 bands, 172 irreducible k-points): 8 s on 4 vCPUs (AMD EPYC).", "Together these used 23 vCPU-minutes."]}}